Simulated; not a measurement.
{"formula": "KSi", "space_group": "P-43n", "property": "lattice thermal conductivity", "of": {"temperature_K": 300}, "method": {"name": "the phonons' Boltzmann equation with three-phonon, four-phonon and isotope scattering, and wave-like tunnelling between branches, on forces from r²SCAN", "program": "The DFT code, phono3py 4.13 and FourPhonon 1.3, with our own scripts for the force constants", "known_error": "In our test of r²SCAN near 300 K on 44 crystals that are bonded in three dimensions, it lay typically 13% above single crystals' measured values and 50% above polycrystals', and one in ten was off by a factor of 2."}, "notes": ["The conductivity is a mean over directions, for the perfect lattice as it is at 0 K, whether or not that survives to this temperature.", "The force constants were fitted to the forces in 22 randomly displaced supercells, with Born charges found by perturbation theory with r²SCAN.", "The strongest bonds set the cubic forces' share, which says little of a loosely held atom.", "The carriers' medians are weighted by the heat that each mode carries, and that of the free path needn't be the product of the other two. These medians follow whichever modes still carry the heat, so more scattering can raise them.", "Branches are counted from the lowest at each wavevector.", "The phonons' mesh has 125 wavevectors, and a listed mode's share of the heat is that of all its equivalent wavevectors together. The modes nearest Γ also stand for the longer waves that the mesh misses, so their shares, and those of the lowest frequencies, depend on the mesh.", "Tunnelling between branches is in the conductivity, and is left out of the shares of the heat and of the medians.", "An element's sites are numbered in the order in which the structure lists them.", "Wavevectors q are in the reciprocal axes of the conventional cell.", "The remaining notes are on the crystal's structure and ground state.", "The gap in r²SCAN is typically 20 to 30% too narrow, by our tests."], "structure": {"cell": {"a": 12.621}, "sites": [["K", "8e", 0.1663, 0.1663, 0.1663], ["K", "24i", 0.0658, 0.1407, 0.6634], ["Si", "8e", 0.4324, 0.4324, 0.4324], ["Si", "24i", 0.0623, 0.4269, 0.6831]], "relaxed_in": "r²SCAN", "starting_structure": "a measured one from the Crystallography Open Database"}, "values": {"conductivity_W_per_m_K": 0.68, "isotopically_pure_conductivity_W_per_m_K": 0.68, "conductivity_in_100_nm_grains_W_per_m_K": 0.57, "frequency_below_which_heat_is_carried_in_100_nm_grains_cm-1": {"50%": 29, "90%": 65}, "percent_of_heat_by_the_lowest_three_branches_in_100_nm_grains": 71, "lattice_thermal_diffusivity_mm2_per_s": 0.56, "isochoric_heat_capacity_MJ_per_m3_K": 1.22, "heat_carriers": {"median_free_path_nm": 21, "median_speed_km_per_s": 2.1, "median_lifetime_ps": 8.6, "percent_of_heat_capacity_that_carries_half_the_heat": 0.31}, "frequency_below_which_heat_is_carried_cm-1": {"50%": 27, "90%": 58}, "percent_of_heat_by_frequency_cm-1": {"0 to 20": 27, "20 to 30": 36, "30 to 40": 15, "40 to 50": 9, "50 to 60": 3, "60 to 70": 3, "70 to 80": 1, "over 80": 5}, "percent_of_heat_by_branch": {"1": 27, "2": 25, "3": 25, "4": 2, "5": 3, "6": 3, "7 to 192": 15}, "modes_that_carry_the_most_heat": [{"branch": 3, "at": "q = (1/5, 0, 0)", "equivalent_wavevectors": 6, "frequency_cm-1": 23, "speed_km_per_s": 4.2, "lifetime_ps": 13, "percent_of_heat": 10.2}, {"branch": 3, "at": "q = (1/5, 1/5, 0)", "equivalent_wavevectors": 12, "frequency_cm-1": 30, "speed_km_per_s": 3.8, "lifetime_ps": 8.7, "percent_of_heat": 9.1}, {"branch": 1, "at": "q = (1/5, 0, 0)", "equivalent_wavevectors": 6, "frequency_cm-1": 11, "speed_km_per_s": 2.1, "lifetime_ps": 39, "percent_of_heat": 7.5}, {"branch": 2, "at": "q = (1/5, 0, 0)", "equivalent_wavevectors": 6, "frequency_cm-1": 11, "speed_km_per_s": 2.1, "lifetime_ps": 39, "percent_of_heat": 7.5}, {"branch": 1, "at": "q = (1/5, 1/5, 0)", "equivalent_wavevectors": 12, "frequency_cm-1": 16, "speed_km_per_s": 2.1, "lifetime_ps": 20, "percent_of_heat": 6.8}, {"branch": 2, "at": "q = (1/5, 1/5, 0)", "equivalent_wavevectors": 12, "frequency_cm-1": 19, "speed_km_per_s": 2.5, "lifetime_ps": 12, "percent_of_heat": 5.3}, {"branch": 1, "at": "q = (2/5, 1/5, 0)", "equivalent_wavevectors": 24, "frequency_cm-1": 25, "speed_km_per_s": 2.0, "lifetime_ps": 8.6, "percent_of_heat": 3.8}, {"branch": 2, "at": "q = (2/5, 1/5, 0)", "equivalent_wavevectors": 24, "frequency_cm-1": 28, "speed_km_per_s": 2.3, "lifetime_ps": 6.3, "percent_of_heat": 3.8}], "heat_capacity_weighted_anharmonic_linewidth_percent_of_frequency": 3.6, "cubic_forces_at_classical_thermal_displacements_percent_of_harmonic": 23, "four_phonon_percent_of_heat_carrying_phonons_scattering": 6, "tunnelling_percent_of_conductivity": 38}, "ground_state": {"method": "r²SCAN", "program": "dft", "energy_above_hull_meV_per_atom": 0, "magnetic_order": "none"}, "notes_on_the_results": {"notes": ["The conductivity would be 4% higher without four-phonon scattering, and unchanged in the relaxation-time approximation.", "Our own correction for the longest sound waves, which phono3py's mesh samples poorly, gives 13% of the conductivity.", "The grains' walls are taken to scatter every phonon. The conductivity in grains includes 0.25 W/(m K) of tunnelling, which was calculated again with the walls' scattering added to the modes' widths.", "Tunnelling isn't calculated again for the mean values without four-phonon scattering and with one isotope of each element, but is held at 0.25 W/(m K).", "By the fitted force constants, the lowest optical mode at Γ is 39 cm⁻¹, with 58% of its kinetic energy on K (37% on K2 and 21% on K1) and 42% on Si (24% on Si2 and 19% on Si1); and the lowest mode of the waves that double the cell, at X, is 26 cm⁻¹, moving the atoms mostly across the wavevector, with 59% of its kinetic energy on K (41% on K2 and 18% on K1) and 41% on Si (30% on Si2 and 11% on Si1). Under 40 cm⁻¹ the fit can be off by tens of cm⁻¹, and can hide a weak instability. A mode can be low because its atoms are heavy, so these shares needn't show which atom is held most loosely.", "A separate calculation of its harmonic spectrum, by frozen waves, found no imaginary mode at its own wavevectors."]}, "run_times": {"this_property": ["Drawing of randomly displaced supercells: 4 s on 4 vCPUs (AMD EPYC).", "r²SCAN single point, 26 runs: from 14 s (192 atoms, 1 k-point) to 3.8 min (320 atoms, 2 k-points) on 16 vCPUs, summing to 34 min.", "r²SCAN DFPT permittivity and Born charges with their ground state (64 atoms, 3×3×3 k-mesh, further k-points of its own for the field's response): 83 s on 16 vCPUs (Intel Xeon).", "phono3py and FourPhonon, phonon Boltzmann transport with three-phonon scattering and randomly sampled four-phonon processes, after a fit of force constants to given forces (64 atoms, 125 three-phonon q-points): 7.0 min on 16 vCPUs (AMD EPYC).", "Together these used 11 vCPU-hours."]}}